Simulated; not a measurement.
{"formula": "Cu2CoSiO5", "space_group": "C2/m", "property": "altermagnetism and spin splitting", "method": {"name": "r²SCAN+U (U = 2.3 eV on Co)", "program": "dft", "known_error": "Its classing of a given order agreed with a second analysis for all 137 antiferromagnets in our tests, so it is as sure as the calculated order and structure."}, "notes": ["These values belong to the calculated collinear order, which may well not be the real one, and another order would have others.", "The remaining notes are on the crystal's structure and ground state.", "r²SCAN binds monovalent Cu in oxides too weakly against divalent Cu and the metal, by about 0.1 eV for each Cu atom in our test against measurement. So it makes Cu₂O unstable against CuO and Cu, though the real one is stable.", "r²SCAN+U can choose the wrong magnetic order, or give one to a crystal that really has none."], "caution": "The crystal's structure or ground state is in some doubt; see the notes after the results.", "structure": {"cell": {"a": 9.453, "b": 6.26, "c": 7.899, "beta": 118.43}, "sites": [["Cu", "4e", 0.25, 0.25, 0], ["Cu", "4i", 0.1109, 0, 0.199], ["Co", "4h", 0, 0.2647, 0.5], ["Si", "4i", 0.2724, 0, 0.651], ["O", "4i", 0.1082, 0, 0.4378], ["O", "4i", 0.1272, 0, 0.9681], ["O", "4i", 0.4346, 0, 0.6312], ["O", "8j", 0.2464, 0.218, 0.7482]], "relaxed_in": "r²SCAN+U (U = 2.3 eV on Co)", "starting_structure": "a calculated one from the Open Quantum Materials Database"}, "values": {"is_altermagnet": false, "largest_spin_moment_within_a_sphere_μB": 2.6}, "ground_state": {"method": "r²SCAN+U", "program": "dft", "energy_above_hull_meV_per_atom": 37, "magnetic_order": "antiferromagnetic"}, "notes_on_the_results": {"notes": ["In the calculated order, spins are parallel out to 2.83 Å, and opposed in half of the Cu1–Cu2 pairs at 2.94 Å and in all of the Co–Co pairs at 2.95 Å. An element's sites are numbered as they come in the structure. The real crystal's pattern can be another.", "It isn't an altermagnet, since a translation takes one spin's atoms to the other's, which makes the two spins' bands the same at every k-point. None of the orders that were searched is one.", "The remaining notes are on the crystal's structure and ground state.", "In its magnetic order, a distortion shifts atoms by up to 0.04 Å, which is averaged out in the structure that is given.", "The crystal has moments on Cu, which has no U, and in our tests on such compounds the gap in r²SCAN+U was typically a third of HSE06's."]}}